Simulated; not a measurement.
{"property": "core-level binding energies and their shifts (XPS)", "molecule": "Htfac", "molecule_name": "trifluoroacetylacetone (enol)", "structure_from": "One conformer of a single free molecule, which r²SCAN+rVV10 in our DFT code relaxed from the learned potential OrbMol's. Some such vapours are largely dimers, and some of these compounds may never have been made.", "series": ["Core levels of the β-diketones, as free molecules, changing the end groups"], "definition": "A binding energy is the energy that takes one electron out of that atom's core shell, with the other electrons relaxed and the nuclei held, as in the main line of an X-ray photoelectron spectrum (XPS). It counts from the vacuum level. A shift is this line less the other, so that a positive one is a higher binding energy. Its initial-state part is the change in the depth of the shell's Kohn–Sham level without a hole, and its final-state part is the rest, which is negative where the hole is better screened. Satellites, multiplets and vibrations are left out.", "method": "Plane-wave PAW DFT in VASP 6.6.1, in r²SCAN, HSE06, RPBE and PBEsol, all on that one structure, with a cutoff of 450 eV, real-space projectors, Gaussian smearing of 0.05 eV and a cube 17 Å wide, with the Coulomb kernel cut off. The PAW files are C, O, F and H. Each energy is the difference of two self-consistent total energies, with and without the hole (ΔSCF). The hole is spherical and has no spin, and the rest of the core is frozen. The runs have no spin. The electron leaves the molecule. With a hole the bands' fillings are held, with few or no empty bands, so VASP's warnings of too few bands and of their order are expected. The energy is minimised until a step gains under 3 meV, or for at most 40 steps (twice, if those still gain over 30), in PBEsol from the ground state's orbitals, and then in each other functional from the last one's. That aims at the state which grows out of the ground state, though where the hole pulls an empty level down, electrons can drift into it. Charges are Bader's, from critic2, and count the hole's own. They're only a rough guide to a shift, since a hole makes its atom's basin swell, and the border between two atoms of one element moves easily.", "scale": "The calculation gives only differences, so each functional is made to match one measured line of each element, which no shift depends on: C 1s at 290.84 eV in CH4 gas (as given by Wang and Chong, 2025); O 1s at 539.9 eV in H2O gas (as given by Ozaki et al., 2016); F 1s at 694.31 eV in HF gas (as given by Beach, 1985).", "known_errors": "Our lab check was on free molecules. r²SCAN missed 90 measured shifts between two gases or two atoms of one by 0.14 eV on average, or 7% of their mean size (HSE06 by 0.16 eV, RPBE by 0.21 eV and PBEsol by 0.17 eV), and by 0.8 at most, and had the right sign in 86 of the 86 of 0.2 eV or more. That met our own marks. On the molecules by which we chose the PAW files, r²SCAN's shifts differed on average from those of all-electron PySCF, whose whole core relaxes, by 0.05 eV for C (1%; 10 molecules; 0.03 eV in the final-state part alone), 0.03 eV for O (2%; 8 molecules; 0.05 eV in the final-state part alone) and 0.03 eV for F (3%; 8 molecules; 0.01 eV in the final-state part alone). A line also depends on its structure: bonds 0.02 Å shorter moved one molecule's Hf 4f by 0.22 eV.", "lines": [{"line": "C 1s", "atom": "C1", "which_is": "C bonded to 3 H and C", "atoms_like_it_with_itself": 1, "bond_lengths_ang": {"H": [1.09, 1.09, 1.09], "C": [1.48]}, "binding_energy_eV": {"r²SCAN": 291.72, "HSE06": 291.75, "RPBE": 291.6, "PBEsol": 291.69}, "shifts": [{"from": "free CH4's C bonded to 4 H", "eV": {"r²SCAN": 0.88, "HSE06": 0.91, "RPBE": 0.76, "PBEsol": 0.85}, "initial-state_part_in_r²SCAN_eV": 1.45, "final-state_part_in_r²SCAN_eV": -0.57}], "in_r²SCAN": {"bader_charge_without_and_with_the_hole_e": [0.0, -1.11]}}, {"line": "C 1s", "atom": "C2", "which_is": "C bonded to O and 2 C", "atoms_like_it_with_itself": 1, "bond_lengths_ang": {"O": [1.31], "C": [1.38, 1.48]}, "binding_energy_eV": {"r²SCAN": 293.65, "HSE06": 293.8, "RPBE": 293.38, "PBEsol": 293.62}, "shifts": [{"from": "free CH4's C bonded to 4 H", "eV": {"r²SCAN": 2.81, "HSE06": 2.96, "RPBE": 2.54, "PBEsol": 2.78}, "initial-state_part_in_r²SCAN_eV": 3.97, "final-state_part_in_r²SCAN_eV": -1.16}], "in_r²SCAN": {"bader_charge_without_and_with_the_hole_e": [0.61, -0.45]}}, {"line": "O 1s", "atom": "O3", "which_is": "O bonded to H and C", "atoms_like_it_with_itself": 1, "bond_lengths_ang": {"H": [1.02], "C": [1.31]}, "hydrogen_bonds": ["donated to O, 1.55 Å from the H"], "binding_energy_eV": {"r²SCAN": 539.59, "HSE06": 539.58, "RPBE": 539.43, "PBEsol": 539.59}, "shifts": [{"from": "free H2O's O bonded to 2 H", "eV": {"r²SCAN": -0.31, "HSE06": -0.32, "RPBE": -0.47, "PBEsol": -0.31}, "initial-state_part_in_r²SCAN_eV": 1.5, "final-state_part_in_r²SCAN_eV": -1.81}], "in_r²SCAN": {"bader_charge_without_and_with_the_hole_e": [-1.22, -0.72]}}, {"line": "C 1s", "atom": "C4", "which_is": "C bonded to H and 2 C", "atoms_like_it_with_itself": 1, "bond_lengths_ang": {"H": [1.08], "C": [1.38, 1.41]}, "binding_energy_eV": {"r²SCAN": 290.93, "HSE06": 290.95, "RPBE": 290.78, "PBEsol": 290.99}, "shifts": [{"from": "free CH4's C bonded to 4 H", "eV": {"r²SCAN": 0.09, "HSE06": 0.11, "RPBE": -0.06, "PBEsol": 0.15}, "initial-state_part_in_r²SCAN_eV": 1.26, "final-state_part_in_r²SCAN_eV": -1.17}], "in_r²SCAN": {"bader_charge_without_and_with_the_hole_e": [0.09, -1.26]}}, {"line": "C 1s", "atom": "C5", "which_is": "C bonded to O and 2 C", "atoms_like_it_with_itself": 1, "bond_lengths_ang": {"O": [1.24], "C": [1.41, 1.54]}, "binding_energy_eV": {"r²SCAN": 293.65, "HSE06": 293.89, "RPBE": 293.35, "PBEsol": 293.58}, "shifts": [{"from": "free CH4's C bonded to 4 H", "eV": {"r²SCAN": 2.81, "HSE06": 3.05, "RPBE": 2.51, "PBEsol": 2.74}, "initial-state_part_in_r²SCAN_eV": 3.85, "final-state_part_in_r²SCAN_eV": -1.04}], "in_r²SCAN": {"bader_charge_without_and_with_the_hole_e": [0.89, -0.2]}}, {"line": "O 1s", "atom": "O6", "which_is": "O bonded to C", "atoms_like_it_with_itself": 1, "bond_lengths_ang": {"C": [1.24]}, "hydrogen_bonds": ["accepted from O, 1.55 Å from the H"], "binding_energy_eV": {"r²SCAN": 538.03, "HSE06": 538.0, "RPBE": 537.88, "PBEsol": 538.11}, "shifts": [{"from": "free H2O's O bonded to 2 H", "eV": {"r²SCAN": -1.87, "HSE06": -1.9, "RPBE": -2.02, "PBEsol": -1.79}, "initial-state_part_in_r²SCAN_eV": 0.45, "final-state_part_in_r²SCAN_eV": -2.32}], "in_r²SCAN": {"bader_charge_without_and_with_the_hole_e": [-1.14, -0.68]}}, {"line": "C 1s", "atom": "C7", "which_is": "C bonded to 3 F and C", "atoms_like_it_with_itself": 1, "bond_lengths_ang": {"F": [1.34, 1.34, 1.34], "C": [1.54]}, "binding_energy_eV": {"r²SCAN": 298.22, "HSE06": 298.5, "RPBE": 297.83, "PBEsol": 298.04}, "shifts": [{"from": "free CH4's C bonded to 4 H", "eV": {"r²SCAN": 7.38, "HSE06": 7.66, "RPBE": 6.99, "PBEsol": 7.2}, "initial-state_part_in_r²SCAN_eV": 7.68, "final-state_part_in_r²SCAN_eV": -0.3}], "in_r²SCAN": {"bader_charge_without_and_with_the_hole_e": [1.85, 0.91]}}, {"line": "F 1s", "atom": "F8", "which_is": "F bonded to C", "atoms_like_it_with_itself": 3, "bond_lengths_ang": {"C": [1.34]}, "binding_energy_eV": {"r²SCAN": 693.93, "HSE06": 693.98, "RPBE": 693.73, "PBEsol": 693.92}, "shifts": [{"from": "free HF's F bonded to H", "eV": {"r²SCAN": -0.38, "HSE06": -0.33, "RPBE": -0.58, "PBEsol": -0.39}, "initial-state_part_in_r²SCAN_eV": 1.21, "final-state_part_in_r²SCAN_eV": -1.59}], "in_r²SCAN": {"bader_charge_without_and_with_the_hole_e": [-0.66, 0.08], "range_of_the_like_atoms'_initial-state_shifts_from_this_one_eV": [0.0, 0.1]}}], "agreement_of_the_functionals": {"shifts_whose_sign_they_agree_on": 7, "shifts_whose_sign_they_disagree_on": 0, "other_shifts_within_0.1_eV_of_zero_in_one_or_more": 1, "their_mean_span": "0.33 eV, or 16% of the shifts' mean size"}, "structure": {"about": "In Å. The atoms with lines are numbered.", "atoms": ["C1 0.00 0.00 0.00", "C2 -1.45 -0.32 0.06", "O3 -2.24 0.72 0.02", "C4 -1.95 -1.61 0.16", "C5 -3.35 -1.78 0.21", "O6 -4.18 -0.85 0.17", "C7 -3.93 -3.20 0.30", "F8 -4.68 -3.47 -0.78", "F -2.98 -4.14 0.39", "F -4.71 -3.31 1.38", "H 0.26 0.64 0.84", "H 0.61 -0.90 0.02", "H 0.21 0.57 -0.91", "H -1.28 -2.45 0.19", "H -3.19 0.34 0.07"]}, "run_times": ["the ground state of a molecule in VASP, in PBEsol and then RPBE and then r²SCAN and then HSE06 (15 atoms): 225 s on 16 vCPUs (AMD EPYC).", "a core hole of a molecule in VASP, in PBEsol and then RPBE and then r²SCAN and then HSE06, 8 runs (15 atoms): 184 to 300 s each on 16 vCPUs (AMD EPYC)."]}